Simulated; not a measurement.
{"formula": "LaInO3", "space_group": "Pnma", "property": "relaxed structure and ground state", "method": {"name": "r²SCAN0", "program": "dft", "in_general": "The crystal is relaxed with density functional theory in a plane-wave PAW code, using r²SCAN0, a hybrid of r²SCAN with a quarter of exact exchange, with spin. DFT starts from a learned potential's guess (PET-MAD or PET-OMat) where that lies near the starting structure, and from the starting structure too where the guess goes far. A few collinear magnetic orders are tried wherever a moment survives, and the relaxation keeps the starting symmetry unless such an order lowers it. All this is at 0 K, for perfectly ordered crystals, without zero-point energy, spin–orbit coupling, a Hubbard U or long-range dispersion forces. Here r²SCAN relaxes each crystal first and searches its magnetic orders. r²SCAN0 then relaxes it again on a coarser k-mesh, and its energy is corrected to the usual mesh by the change that r²SCAN shows between the two. In HSE06, where we tested it, that leaves an error of about 2 meV per atom in an insulator, and up to 20 in a metal. Where both functionals give a crystal no moments and a gap of over 0.15 eV, and r²SCAN shows that the coarser mesh displaces its structure, that is corrected in the same way."}, "structure": {"cell": {"a": 5.912, "b": 8.198, "c": 5.703}, "sites": [["La", "4c", 0.0532, 0.25, 0.4847], ["In", "4a", 0, 0, 0], ["O", "4c", 0.4565, 0.25, 0.6111], ["O", "8d", 0.1991, 0.5588, 0.6971]], "relaxed_in": "r²SCAN0", "starting_structure": "a measured one from the Crystallography Open Database", "before_relaxation": {"space_group": "Pnma", "cell": {"a": 5.94, "b": 8.216, "c": 5.723}, "sites": [["La", "4c", 0.0551, 0.25, 0.4831], ["In", "4a", 0, 0, 0], ["O", "4c", 0.471, 0.25, 0.615], ["O", "8d", 0.209, 0.5623, 0.692]]}}, "values": {"volume_Å3_per_atom": 13.82, "density_g_per_cm3": 7.25, "formation_energy_eV_per_atom": -2.847, "band_gap_eV": 5.62, "least_direct_gap_eV": 5.62, "magnetic_order": "none"}, "measured": ["Measured at 295 K: a = 5.940 Å, b = 8.216 Å and c = 5.723 Å (Park et al., Acta Crystallographica C, 2003; COD 2013696). The relaxed volume is 1.0% smaller. In the measured cell, the relaxed fractional coordinates put every atom within 0.09 Å of its measured place."], "notes_on_the_results": {"notes": ["Relaxed LaInO₃: space group Pnma, 20 atoms in the primitive cell, 13.82 Å³ per atom, 7.25 g/cm³", "Neighbours: La has 8 O at 2.38 to 2.94 Å [1 more O at 3.45 Å]. In has 6 O (2 at 2.15 and 4 at 2.16 Å) [InO₆ octahedron]. O1 has 2 In at 2.16 Å and 2 La at 2.38 and 2.49 Å. O2 has 2 In at 2.15 and 2.16 Å (145° apart) and 3 La (1 at 2.40, 1 at 2.70 and 1 at 2.94 Å). The shortest La–In distance is 3.34 Å and La–La 3.99 Å.", "Formation energy: −2.847 eV per atom, from double hcp La (space group P6_3/mmc), tetragonal In (space group I4/mmm) and O₂ molecules.", "Magnetism: no moments.", "r²SCAN had relaxed the crystal to 14.08 Å³ per atom.", "Band gap (r²SCAN0): 5.62 eV, direct, at Γ. On this structure r²SCAN's gap is 3.63 eV, and direct."]}, "run_times": {"this_calculation": ["r²SCAN single point (20 atoms, 36 k-points, spin-polarised): 3 s on one H100 GPU.", "r²SCAN single point, 3 runs (20 atoms): from 6 s (18 k-points) to 24 s (150 k-points) on 4 vCPUs, summing to 46 s.", "r²SCAN relaxation (20 atoms, 36 k-points, 6 steps): 4 s on one H100 GPU.", "r²SCAN0 relaxation (20 atoms, 18 k-points, 5 steps): 1.9 min on 16 vCPUs (AMD EPYC).", "r²SCAN single point with band energies (20 atoms, 36 k-points, bands at 72 k-points): 8 s on 16 vCPUs (AMD EPYC).", "r²SCAN single point with band energies (20 atoms, 36 k-points, bands at 4 k-points): 7 s on 4 vCPUs (AMD EPYC).", "r²SCAN0 single point with band energies (20 atoms, 24 k-points, bands at 1 k-point): 21 s on 16 vCPUs (AMD EPYC).", "Together these used 41 vCPU-minutes and 6 s of an H100."]}}